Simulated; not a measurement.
{"formula": "RbVS3", "space_group": "Cmc2_1", "property": "band gap", "method": {"name": "HSE06, without phonons or spin–orbit coupling, but for the values that name the coupling", "program": "dft", "known_error": "We have no test on such crystals, and in our tests on other compounds of early transition metals HSE06 was usually wider than the measured gap, mostly an edge of absorption, by 0.4 to 1.0 eV."}, "caution": "The crystal's structure or ground state is in some doubt; see the notes after the results.", "structure": {"cell": {"a": 6.931, "b": 12.344, "c": 5.811}, "sites": [["Rb", "4a", 0, 0.178, 0], ["V", "4a", 0, 0.4631, 0.3517], ["S", "4a", 0, 0.3079, 0.4945], ["S", "8b", 0.2285, 0.4491, 0.0397]], "relaxed_in": "r²SCAN+rVV10", "starting_structure": "a calculated one from the Open Quantum Materials Database"}, "values": {"band_gap_eV": 1.43, "gap_type": "direct", "valence_top_at": "Γ", "conduction_bottom_at": "Γ", "least_direct_gap_eV": 1.43, "band_gap_with_spin_orbit_eV": 1.43}, "ground_state": {"method": "r²SCAN+rVV10", "program": "dft", "energy_above_hull_meV_per_atom": 37, "band_gap_eV": 0.77, "magnetic_order": "none"}, "notes_on_the_results": {"notes": ["Spin–orbit coupling doesn't change the gap in r²SCAN on this structure, and so is taken not to change HSE06's.", "The remaining notes are on the crystal's structure and ground state.", "The crystal's relaxation moved far from the starting structure."]}, "run_times": {"this_property": ["HSE06 single point with band energies (10 atoms, 64 k-points, bands at 1 k-point): 23 s on 16 vCPUs (Intel Xeon).", "r²SCAN single point, 2 runs (10 atoms): 12 s (48 k-points) and 20 s (160 k-points) on 4 vCPUs (Intel Xeon).", "r²SCAN single point with band energies (10 atoms, 96 k-points, bands at 114 k-points): 14 s on 16 vCPUs (Intel Xeon).", "r²SCAN single point with band energies (10 atoms, 96 k-points, bands at 11 k-points): 17 s on 4 vCPUs (Intel Xeon).", "r²SCAN+SOC single point with band energies (10 atoms, 72 k-points, with a search for the band edges over many further k-points): 20 s on 16 vCPUs (AMD EPYC).", "Together these used 18 vCPU-minutes.", "Of these, the runs added for a study of the band edges with spin–orbit coupling (methods run: r²SCAN, r²SCAN+SOC) used 12 vCPU-minutes.", "A calculation may also rest on runs that weren't added for it."]}}